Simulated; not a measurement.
{"formula": "HfZrTiAl", "space_group": "I-4m2", "property": "magnetic moments under pressure", "method": {"name": "r²SCAN, from cells of slightly less and more volume with the shape and atoms relaxed, at 0 K", "program": "dft", "known_error": "In our tests of r²SCAN on three strongly magnetic metals, the net moment's fall with pressure was within 12% of the measured one in two of them, but three times too small in YFe₂, and in 29 crystals whose d ln m/d ln V was 1 or more, another meta-GGA found no magnetic order in half, and typically differed by a factor of two in the rest."}, "notes": ["The values leave out spin–orbit coupling."], "caution": "Some of these results are doubtful; see the notes after them.", "structure": {"cell": {"a": 4.155, "c": 9.021}, "sites": [["Hf", "2a", 0, 0, 0], ["Zr", "2c", 0, 0.5, 0.25], ["Ti", "2b", 0, 0, 0.5], ["Al", "2d", 0, 0.5, 0.75]], "relaxed_in": "r²SCAN", "starting_structure": "a calculated one from the Alexandria database"}, "values": {"log_moment_slope_with_log_volume": null, "hydrostatic_bulk_modulus_GPa": 94.7}, "ground_state": {"method": "r²SCAN", "program": "dft", "energy_above_hull_meV_per_atom": 72, "magnetic_order": "antiferromagnetic", "kind_of_order_is_decided_in_this_method": false}, "notes_on_the_results": {"notes": ["With 2% less and more volume (steps of 0.02 in ln V), and the shape and atoms relaxed, in the same magnetic order, the pressure changes by +1.96 and −1.83 GPa, which is a bulk modulus of 94.7 GPa. Each 1% of volume changes a by 0.25% and c by 0.49%.", "The integral of the spin density's size, which is 0.17 μB per atom, changes by −60.58% when squeezed and by +36.25% when stretched. Those make no single slope, as where the spin state changes. The squeezed side alone gives a d ln m/d ln V of 30.29 and the stretched side 18.13, and neither counts as a result.", "The remaining notes are on the crystal's structure and ground state.", "The magnetic order is undecided, since the lowest states are too close to rank with confidence. DFT often gives a metal weak moments that the real one lacks, so this one's may not be real."]}, "run_times": {"this_property": ["r²SCAN relaxation in a fixed cell, 11 runs (8 atoms, 675 k-points, spin-polarised): from 48 s (3 steps) to 2.7 min (5 steps) on 16 vCPUs, summing to 20 min."]}}